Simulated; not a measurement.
{"property": "XPS core-level shifts at a defect", "host": "silicon", "formula": "Si", "space_group": "Fd-3m", "defect": "an interstitial H next to an interstitial O", "symbol": "H_i–O_i(+1)", "charge": 1, "series": ["Core-level shifts of O in silicon", "Core-level shifts of the host's atoms around an interstitial guest next to an interstitial H in silicon"], "method": "Every value is calculated by DFT, and not measured, in the plane-wave PAW program VASP 6.6.1. The cell has 216 sites, on a lattice from r²SCAN in our DFT code, with one mean-value k-point, a cutoff of 410 eV and the PAW files H, O and Si_GW. The start is the lowest state of this charge in an earlier search of many sites, shapes and spins, in r²SCAN and HSE06. Its relaxation is in the meta-GGA r²SCAN, as a closed shell. That state's bonds, charges and core levels are used to choose at most three atoms, within 5.5 Å of the defect. On that structure, r²SCAN, the screened hybrid HSE06 and the GGA PBEsol give each one's binding energy as the difference of two total energies (ΔSCF), without and with a whole core hole. Its electron leaves the cell, the valence electrons relax, and the atoms and the other core electrons are held. The hole has no spin, and there is no spin–orbit coupling. Such an energy holds a constant of the PAW file, so only its shift is given, from a reference in the same supercell. Our own code aligns each cell with the perfect one by its far atoms' core levels, and takes out the potential of a charged defect's images, as Kumagai and Oba's point charges (Phys. Rev. B 89, 195205) in the crystal's calculated static permittivity. The warm-ups start from neutral atoms' density, which in a charged cell draws a harmless warning from VASP's mixer (BRMIX).", "definitions": "A positive shift is to a higher binding energy. It's that between two peaks of one sample, with one Fermi level, in the limit of few defects. A defect that moves the Fermi level also moves all the peaks together, which isn't counted. A charged defect's own potential is counted, with no screening by free carriers or by a nearby defect of the other sign. The initial-state part is from the Kohn–Sham core level in the ground state, and the screening part is the rest, which is negative where the electrons screen the hole better than at the reference. The final state is the one that an SCF with a closed shell reached, and there are no satellites, widths or intensities. Few atoms lie beside a dilute defect, so a shift doesn't show that its peak could be seen. A small v is a vacancy.", "lab_check": "This method missed its lab check, whose mark was a mean miss of 25%. On 36 shifts of a host's atom with one or two known bonds changed, r²SCAN's mean miss was 0.63 eV, or 56% of the measured shifts' mean size (59% in HSE06 and 52% in PBEsol). Of the 34 that were measured at 0.3 eV or more, it gave 33 the right sign and 1 almost no shift, but it gave the smaller shift of Si–H in silicon the wrong sign. All are lines of O, C, Si, Ge or As, so no metal's line was checked, and none was measured at a lone defect in a bulk crystal. They are of the same bond at a surface, at an interface or in a film, where its strain, screening and charge differ. Our shift was too large in 13 of the 14 where our defect was charged (mostly O–H), and too small in 15 of the 22 where it was neutral. On 6 shifts between two forms of a guest, mostly in heavily doped or implanted samples, r²SCAN's mean miss was 2.55 eV (89%), with every sign right. Most of that miss is from two shifts in SiO₂ between forms of opposite charge, which it made about 2.5 times too large.", "known_error": "In our tests in r²SCAN, a cell about twice as large moved 35 shifts at 16 charged defects by a mean 0.02 eV (1.5% of their mean size) and at most 0.08, and 12 shifts at 6 neutral ones by a mean 0.04 eV (6%) and at most 0.15, at a deep defect in silicon. A cutoff of 600 eV with harder PAW files for the light elements moved 20 shifts by a mean 0.01 eV (0.7%). Like atoms' core levels in the perfect cells differ by up to 0.04 eV, and mostly by under 0.01, so a shift of under 0.1 eV means little. Searching 61 defects again, with three times the random moves, found a lower state at 7 of their 183 stable charges (4%).", "notes": ["H has no core level.", "With one k-point, atoms that should be alike beside a deep defect in silicon can differ in their places and shifts, and the most shifted of them is the one given. ", "In our tests on a few gas molecules, the frozen core of this PAW file for Si made Si 2p shifts about 10% larger than all-electron ΔSCF's in PySCF with bonds to F or Cl, and about 20% with bonds to O."], "lines": [{"line": "O 1s", "atom": "O1", "which": "the defect's own O", "neighbours_in_r²SCAN": "2 Si at 1.61 to 1.66 Å", "against": "the line of O_i(0) in the same crystal", "shift_eV": {"r²SCAN": 0.78, "HSE06": 0.82, "PBEsol": 0.7}, "agreement_between_methods": "The three methods agree on the sign. They span 0.12 eV, or 16% of their mean size.", "parts_in_r²SCAN_eV": {"initial_state": 0.83, "screening": -0.05}, "alignment_and_images_included_in_r²SCAN_eV": 0.22, "reference_sites_in_r²SCAN": [{"neighbours": "2 Si at 1.61 Å"}]}, {"line": "Si 2p", "atom": "Si3", "which": "the Si whose bonds the defect changes most, or one of several such, which is on or near a site of its own, 1.6 Å from the nearest part of the defect", "neighbours_in_r²SCAN": "1 H at 1.58 Å, 1 O at 1.61 Å and 2 Si at 2.30 to 2.31 Å", "against": "the line of Si in the perfect crystal", "note": "With the hole the lowest empty level lies only 0.14 eV in PBEsol above the highest filled one, at this k-point, and the far atoms feel only part of the charge that they do of a hole in the perfect crystal (72% in PBEsol). So some charge may have fallen towards that hole, or another final state may lie close by, and this shift is less sure.", "shift_eV": {"r²SCAN": 1.64, "HSE06": 1.71, "PBEsol": 1.42}, "agreement_between_methods": "The three methods agree on the sign. They span 0.29 eV, or 18% of their mean size.", "parts_in_r²SCAN_eV": {"initial_state": 1.32, "screening": 0.32}, "alignment_and_images_included_in_r²SCAN_eV": 0.24, "reference_sites_in_r²SCAN": [{"neighbours": "4 Si at 2.36 Å"}]}], "structure_in_r²SCAN": {"shape": "One O lies between the sites, with 2 Si at 1.61 to 1.66 Å. One H lies between the sites, with 2 Si at 1.58 to 1.62 Å. Those two atoms are 2.39 Å apart.", "largest_force_eV_per_Å": 0.03, "triplet_above_the_closed_shell_at_this_structure_and_k_point_eV": 0.93, "nearest_and_most_shifted_atoms": {"columns": "atom, x, y and z (Å from the defect's middle), and initial-state shift (eV; O 1s and Si 2p) from its own site in the perfect crystal, or for one of the defect's own atoms from its reference", "rows": ["O1 0.784 -0.773 -0.467 +0.83", "H2 -0.784 0.773 0.467 –", "Si3 0.287 -0.267 0.980 +1.32", "Si4 -1.290 1.317 -0.973 +1.11", "Si5 1.874 -1.850 -1.098 +0.70", "Si6 -2.539 2.565 0.546 +0.30", "Si7 -1.105 -1.760 2.049 +0.26", "Si8 1.784 1.128 2.042 +0.26", "Si9 0.379 -3.162 -2.301 +0.07", "Si10 3.187 -0.351 -2.298 +0.06", "Si11 -2.390 -0.358 -2.190 +0.46", "Si12 -3.767 1.059 1.897 +0.33", "Si13 0.386 2.416 -2.191 +0.47", "Si14 -1.035 3.793 1.895 +0.33", "Si15 3.080 -3.054 0.522 +0.18", "Si16 -2.425 -0.289 3.310 +0.32", "Si17 -2.365 -3.048 0.524 +0.37", "Si18 3.075 2.392 0.521 +0.37", "Si19 -1.022 3.765 -3.545 +0.33"]}, "references": {"O_i(0)": "One O lies between the sites, with 2 Si at 1.61 Å. Of the host's other atoms, these have drawn apart: Si–Si from 2.36 to 3.21 Å."}, "primitive_cell_Å": ["0.0000 2.7221 -2.7221", "-2.7221 -2.7221 0.0000", "0.0000 2.7221 2.7221"], "supercell_matrix": [[-3, -6, -3], [-3, 0, 3], [-3, 0, -3]], "nearest_image_Å": 16.3}, "run_times": ["r²SCAN relaxation in VASP, with core levels and a triplet's single point (218 atoms): 2,388 s on 16 vCPUs (AMD EPYC).", "r²SCAN relaxation of the perfect cell in VASP, with core levels and Bader charges (216 atoms): 645 s on 16 vCPUs (AMD EPYC).", "r²SCAN relaxation in VASP, with core levels, a triplet's single point and Bader charges (217 atoms): 2,161 s on 16 vCPUs (AMD EPYC).", "r²SCAN single point in VASP, and its Bader charges in critic2 (216 atoms): 600 s on 16 vCPUs (AMD EPYC).", "r²SCAN single points without a core hole and with each, in VASP, from a semilocal warm-up, 3 runs (216 to 218 atoms): 970 to 1,614 s each on 16 vCPUs (AMD EPYC).", "HSE06 single point without a core hole, in VASP, from a semilocal warm-up, 3 runs (216 to 218 atoms): 1,399 to 2,410 s each on 16 vCPUs (AMD EPYC).", "HSE06 single point with a core hole, in VASP, from a semilocal warm-up, 4 runs (216 to 218 atoms): 1,311 to 1,902 s each on 16 vCPUs (AMD EPYC).", "PBEsol single points without a core hole and with each, in VASP, from a semilocal warm-up, 3 runs (216 to 218 atoms): 415 to 1,186 s each on 16 vCPUs (AMD EPYC).", "PBEsol single point without a core hole, in VASP, from a semilocal warm-up (216 atoms): 205 s on 16 vCPUs (AMD EPYC)."]}